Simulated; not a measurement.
{"formula": "NdBi2O4I", "space_group": "P4/mmm", "property": "Seebeck coefficient against doping and temperature", "of": {"carriers": "holes"}, "method": {"name": "Boltzmann equation at a constant relaxation time, on r²SCAN's bands with spin–orbit coupling", "program": "VASP 6.6.1 and BoltzTraP2 26.3.1", "known_error": "In our only tests with gaps over 1 eV in r²SCAN, on three oxides and TiCoSb, whose gaps reach 2.2 eV, it fell short of all 14 measured coefficients, typically by a third."}, "notes": ["The bands are VASP's, with its own PAW files, since our DFT code can't give spin–orbit coupling with the PAW files that we made to hold 4f in the core. So their gap without the coupling can differ from the ground state's.", "BoltzTraP2 interpolated the bands from 235 k-points that symmetry leaves distinct, and misses further points near the edges by about 1 meV.", "Each mass is that of one parabolic band with as many holes and the same conductivity or Seebeck coefficient.", "While one sign of carrier conducts, the coefficient depends on how the relaxation time changes with energy, and not on its length. The second set of values has scattering in proportion to the density of states, which in doped crystals missed measurements by more, nearly always falling short, and sometimes had the wrong sign.", "The highest power factor is sought among the dopings of 10¹⁷ to 10²¹ per cm³ that give the coefficient the carriers' own sign, and leave the Fermi level within 0.5 eV of the gap.", "Doping only moves the Fermi level in the static crystal's bands, which is crude at 10²¹ per cm³. Phonon drag and polarons are left out, and whether the crystal can be so doped or so heated isn't calculated.", "The remaining notes are on the crystal's structure and ground state.", "Nd is calculated as trivalent, with its 4f electrons held in the core, so their moment and levels are left out. Its PAW file is pslibrary's, regenerated with an added f projector that was set by agreement with VASP.", "The gap in r²SCAN is typically 20 to 30% too narrow, by our tests.", "With spin–orbit coupling a gap in r²SCAN is usually too narrow, so it needn't be nearer the real one than the gap without.", "The ground state's values with spin–orbit coupling are our DFT code's without it, plus the changes that VASP finds in r²SCAN, since our DFT code can't add it with our PAW files that hold 4f electrons in the core."], "caution": "Some of these results are doubtful; see the notes after them.", "structure": {"cell": {"a": 3.978, "c": 9.744}, "sites": [["Nd", "1a", 0, 0, 0], ["Bi", "2h", 0.5, 0.5, 0.2587], ["O", "4i", 0, 0.5, 0.1499], ["I", "1b", 0, 0, 0.5]], "relaxed_in": "r²SCAN", "starting_structure": "a measured one from the Crystallography Open Database"}, "values": {"net_doping_per_cm3": [1e+18, 1e+19, 1e+20, 1e+21], "seebeck_coefficient_microvolt_per_K": {"300 K": [620, 422, 224, 59], "600 K": [690, 492, 295, 114], "900 K": [729, 538, 340, 153]}, "seebeck_coefficient_with_scattering_by_density_of_states_microvolt_per_K": {"300 K": [600, 402, 205, 32], "600 K": [660, 461, 263, 76], "900 K": [558, 500, 304, 116]}, "seebeck_coefficient_by_axis_microvolt_per_K": {"a": {"300 K": [620, 422, 224, 58], "600 K": [689, 490, 293, 112], "900 K": [727, 535, 337, 149]}, "c": {"300 K": [745, 550, 366, 194], "600 K": [902, 704, 503, 278], "900 K": [846, 712, 512, 292]}}, "conductivity_over_relaxation_time_1e18_per_ohm_m_s": {"300 K": [0.032, 0.32, 3.1, 25], "600 K": [0.027, 0.27, 2.7, 23], "900 K": [0.024, 0.23, 2.3, 20]}, "conductivity_over_relaxation_time_by_axis_1e18_per_ohm_m_s": {"a": {"300 K": [0.048, 0.48, 4.7, 37], "600 K": [0.041, 0.4, 4.0, 33], "900 K": [0.035, 0.34, 3.4, 30]}, "c": {"300 K": [0.00013, 0.0013, 0.015, 0.49], "600 K": [0.00051, 0.0051, 0.055, 1.0], "900 K": [0.0011, 0.011, 0.12, 1.6]}}, "fermi_level_below_the_valence_band_top_eV": {"300 K": [-0.13, -0.07, -0.01, 0.12], "600 K": [-0.31, -0.19, -0.07, 0.1], "900 K": [-0.51, -0.33, -0.15, 0.07]}, "conductivity_mass_in_electron_masses": {"300 K": [0.88, 0.88, 0.9, 1.1], "600 K": [1.0, 1.0, 1.1, 1.2], "900 K": [1.2, 1.2, 1.2, 1.4]}, "seebeck_mass_in_electron_masses": {"300 K": [2.7, 2.7, 2.5, 2.0], "600 K": [2.3, 2.3, 2.3, 2.1], "900 K": [2.2, 2.2, 2.2, 2.1]}, "highest_power_factor_over_relaxation_time_1e10_W_per_m_K2_s": {"300 K": 17, "600 K": 33, "900 K": 48}, "doping_at_that_power_factor_per_cm3": {"300 K": 2e+20, "600 K": 5e+20, "900 K": 8e+20}, "seebeck_coefficient_at_that_power_factor_microvolt_per_K": {"300 K": 170, "600 K": 169, "900 K": 170}}, "ground_state": {"method": "r²SCAN", "program": "our DFT code", "energy_above_hull_meV_per_atom": 0, "magnetic_order_without_4f_moments": "none"}, "notes_on_the_results": {"notes": ["The bands have a gap of 1.29 eV, against a gap of 1.63 eV without spin–orbit coupling. The 4f electrons of Nd are held in the core. That leaves out their moments, which would scatter the carriers, and their levels, which may lie in the gap and trap them.", "Within 0.3 eV of their top, the valence bands have maxima at X (2 valleys) and at Γ (one valley, 0.19 eV lower). Valleys with a barrier of under 15 meV between them count as one.", "At 900 K and light doping, the undoped crystal's own electrons and holes shrink the second set's values, which then hang on the gap.", "The undoped values hang on the gap, and the coefficient above all on the assumption that electrons and holes have the same relaxation time. At 900 K they hold only for a perfect crystal, since a real one's defects can outnumber so few carriers. At 300 and 600 K the gap is too wide for the sums to give them.", "The values without an axis are for grains of all orientations side by side. It can conduct under 5% as well along c as it does at best, so the coefficient there is of little use, and a few carriers of the other sign can set it.", "The remaining notes are on the crystal's structure and ground state.", "The ground state's band edges weren't searched for again with spin–orbit coupling, so its gap with that may be too wide."]}, "run_times": {"this_property": ["VASP, r²SCAN single point, 2 runs (8 atoms): 31 s (32 k-points, light settings) and 1.7 min (128 k-points) on 4 vCPUs.", "VASP, r²SCAN single point with band energies (8 atoms, 64 k-points, bands at 77 k-points): 3.7 min on 4 vCPUs (AMD EPYC).", "VASP, r²SCAN+SOC single point with band energies, 3 runs (8 atoms, 64 k-points): from 13 min (bands at 40 k-points) to 15 min (bands at 126 k-points) on 16 vCPUs (AMD EPYC), summing to 42 min.", "BoltzTraP2, band interpolation and Boltzmann transport (8 atoms, 5 bands, 235 irreducible k-points): 4 s on 4 vCPUs (Intel Xeon).", "BoltzTraP2, band interpolation and search for valleys (8 atoms, 5 bands, 235 irreducible k-points): 2 s on 4 vCPUs (Intel Xeon).", "Together these used 12 vCPU-hours."]}}